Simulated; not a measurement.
{"formula": "Sr5IrAu", "space_group": "C2/c", "property": "orbital make-up of the electronic states", "method": {"name": "r²SCAN, with Löwdin's projections of the states", "program": "our DFT code", "known_error": "In our tests on 61 crystals, our DFT code and VASP agreed within 0.05 eV on a centre and 1 point on a share nine times in ten, but another choice of orbitals often changes a share by 10 to 60% of itself, and typically moves a centre by 0.1 eV, or by 0.3 for an early metal's d and 0.7 for a metal's p."}, "notes": ["Our DFT code projects the states on free atoms' orbitals, made orthogonal by Löwdin's method, and our own script averages over energy, so counts and shares are approximate.", "A shell's centre is the mean energy of the middle 80% of its filled states, over all its element's atoms, and its marks are the means around their 10% and 90% points. Its count includes its share of the bonds, so a formally empty shell has one too.", "Energies are from the Fermi level, and states are counted down to −12 eV. A shell may have gaps between its marks, so its centre is a mean and needn't be a level. Weight in a distant band can pull a mark far out, and the centre too.", "Densities of states are of both spins, and are converged to about 5%, except beside narrow peaks and in dips. Those at the Fermi level are averaged over about 0.1 eV, so beside a steep edge they take in its tail.", "The rest of the states lies in shells that aren't named, such as most elements' outer s, or in no orbital, as between the atoms. Most metals' empty p shells aren't projected on, so their neighbours' counts and shares take in part of that weight.", "The empty d shell of Sr is projected on for the shares, and not for the counts.", "The d shell of Sr is wide enough to take in part of the neighbours' states, so its weight at the Fermi level can be too high.", "These states are calculated without spin–orbit coupling, which would split Au 5d and Ir 5d."], "structure": {"cell": {"a": 13.048, "b": 9.274, "c": 10.929, "beta": 113.69}, "sites": [["Sr", "4e", 0, 0.0962, 0.25], ["Sr", "8f", 0.0396, 0.3025, 0.963], ["Sr", "8f", 0.2406, 0.0598, 0.6383], ["Ir", "4a", 0, 0, 0], ["Au", "4e", 0, 0.4417, 0.25]], "relaxed_in": "r²SCAN", "starting_structure": "a calculated one from the Alexandria database"}, "values": {"filled_shells": {"Ir 5d": {"electrons_per_atom": 9.0, "centre_eV": -1.77, "lower_mark_eV": -2.0, "upper_mark_eV": -1.4}, "Au 5d": {"electrons_per_atom": 9.9, "centre_eV": -4.63, "lower_mark_eV": -4.7, "upper_mark_eV": -4.6}}, "states_at_the_fermi_level_per_eV_per_atom": 0.53, "mean_states_per_eV_per_atom_in_ranges_from_the_fermi_level": {"−1.5 to 0 eV": 0.63, "−0.3 to 0 eV": 0.57, "0 to 0.3 eV": 0.46, "0 to 1.5 eV": 0.88}, "shares_at_the_fermi_level_percent": {"Sr 4d": 64, "Ir 5d": 3, "Au 5d": 1, "the rest": 32}, "states_at_the_fermi_level_per_eV_per_atom_of_its_element": {"Sr 4d": 0.47, "Ir 5d": 0.12, "Au 5d": 0.02}}, "ground_state": {"method": "r²SCAN", "program": "our DFT code", "energy_above_hull_meV_per_atom": 63, "magnetic_order": "none"}, "notes_on_the_results": {"notes": ["Within 1.5 eV of the Fermi level the density of states, per eV and atom and averaged over about 0.1 eV, is highest (1.34) at +1.45 eV. Within 1.5 eV of the Fermi level it is lowest (0.43) at −0.45 eV."]}, "run_times": {"this_property": ["Our DFT code, r²SCAN single point with density of states, 2 runs (14 atoms, 100 k-points, 567-point k-mesh for the density of states): 70 to 78 s each on 16 vCPUs (AMD EPYC).", "Of these, the runs added for the analysis of the shells (methods run: r²SCAN) used 19 vCPU-minutes.", "Of these, the runs added for the analysis of the Fermi level (methods run: r²SCAN) used 21 vCPU-minutes.", "A calculation may also rest on runs that weren't added for it."]}}